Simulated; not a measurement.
{"formula": "CoNi7", "space_group": "P-6m2", "property": "magnetic ground state among collinear orders", "method": {"name": "r²SCAN", "program": "dft", "known_error": "On metals of V to Ni other than oxides and halides in our tests, it told rightly whether a magnet has a net moment or is an antiferromagnet in 82 of 96, made strong magnets' net moments 14% too large on average, and gave moments to 13 of 22 that have no magnetic order. Its competing phases and elements may have used one too. Put on one zero, their energies agreed within 0.13 meV per atom in nine of ten, but about one magnetic run in fifty ended in another state."}, "notes": ["The moments are spins alone, and a site's is that within a sphere whose radius is about 0.4 of its atom's shortest bond.", "A label such as Ni1 counts that element's sites, in the structure's order.", "Moments that are too large can reverse the polarisation's sign, as they do in iron.", "r²SCAN puts the magnetic metals Cr, Fe and Co too low in energy beside many of their compounds, so one that has been made can seem unstable, most of all where that element is among its competing phases.", "In our tests r²SCAN made most magnetic metals' net moments too large, a few by over half. A weak moment can be several times too large, and even a large one may not be real."], "caution": "Some of these results are doubtful; see the notes after them.", "values": {"magnetic_order": "ferromagnetic", "kind_of_order_is_decided_in_this_method": true, "net_moment_μB_per_formula_unit": 7.06, "magnetisation_T": 0.98, "site_moments_μB": {"Co": 2.07, "Ni1": 0.76, "Ni2": 0.8, "Ni3": 0.8}, "spin_polarisation_at_fermi_level_percent": -81, "list_of_orders": [{"order": "parallel spins", "energy_meV_per_magnetic_atom": 0}, {"order": "spins opposed in none of the Ni2–Ni2 pairs at 2.46 Å and half of the Co–Ni3 pairs at 2.47 Å (0.6 μB on Ni)", "energy_meV_per_magnetic_atom": 58}, {"order": "spins opposed in 1/3 of the Ni2–Ni2 pairs at 2.46 Å and none of the Co–Ni3 pairs at 2.47 Å (0.3 to 0.8 μB on Ni)", "energy_meV_per_magnetic_atom": 60}]}, "structure": {"cell": {"a": 4.915, "c": 4.034}, "sites": [["Co", "1a", 0, 0, 0], ["Ni", "1d", "1/3", "2/3", 0.5], ["Ni", "3j", 0.4999, 0.5001, 0], ["Ni", "3k", 0.8335, 0.1665, 0.5]], "relaxed_in": "r²SCAN", "starting_structure": "a calculated one from the Alexandria database"}, "ground_state": {"method": "r²SCAN", "program": "dft", "energy_above_hull_meV_per_atom": 46}, "notes_on_the_results": {"notes": ["By their coarse meshes of k-points, the list's energies can be several meV off.", "The polarisation is averaged over about 0.1 eV, and is negative since it favours the minority spin.", "Another structure of this formula, one from Alexandria in space group Fm-3m, lies 35 meV per atom below the crystal.", "This is the lowest state found from 14 collinear starts. The list's distances and energies, per Co or Ni atom, are from rougher runs with fewer k-points, on the structure relaxed from parallel spins. With the two compared states relaxed and with the full k-points, the best other state lies 54 meV per Co or Ni atom higher. The list leaves out further states, from +102 up."]}}